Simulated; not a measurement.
{"formula": "K3Cr2Cl9", "space_group": "P6_3/m", "property": "relaxed structure and formation energy", "method": {"name": "r²SCAN+U+rVV10 (U = 1 eV on Cr)", "program": "dft", "known_error": "On oxides and halides with a U in our tests, it missed measured formation enthalpies by 0.03 eV per atom and volumes by 2% on average. Its competing phases and elements may have used any of our builds. Put on one zero, their energies agreed within 0.13 meV per atom in nine of ten, but about one magnetic run in fifty ended in another state."}, "notes": ["A learned potential took the relaxation's first steps, and DFT finished it. No distortion of lower symmetry was looked for, except any that an order of spins or orbitals brings, so the crystal may be unstable against one.", "The hull is built from a list of measured and predicted phases of these elements, in the same method. Most of those were relaxed by a learned potential and then loosely by DFT, which in a few left the potential's cell as it was.", "The energies of the metals with a U, and of O₂, F₂ and Cl₂, each have a shift that is fitted to measured formation enthalpies.", "A label such as K1 counts that element's sites, in the structure's order.", "The formation energy is relative to bcc K, Cr's fitted energy and Cl₂'s fitted energy.", "Its gap is called direct or indirect in the zone of the magnetic cell, which is twice as large as the crystal's primitive cell and folds its bands.", "In our tests on five chlorides and bromides, the gap in r²SCAN with a U was up to 1.5 eV too narrow.", "r²SCAN+U+rVV10 can choose the wrong magnetic order, or give one to a crystal that really has none."], "structure": {"cell": {"a": 6.799, "c": 17.3}, "sites": [["K", "2a", 0, 0, 0.25], ["K", "4f", "1/3", "2/3", 0.0657], ["Cr", "4f", "1/3", "2/3", 0.6604], ["Cl", "6h", 0.4977, 0.0157, 0.25], ["Cl", "12i", 0.1591, 0.3419, 0.5888]], "relaxed_in": "r²SCAN+U+rVV10 (U = 1 eV on Cr)", "before_relaxation": {"source": "a guess, made by putting other elements into another crystal's structure, and relaxing or resizing it with learned potentials", "space_group": "P6_3/m", "cell": {"a": 7.053, "c": 17.554}, "sites": [["K", "2a", 0, 0, 0.25], ["K", "4f", "1/3", "2/3", 0.0609], ["Cr", "4f", "1/3", "2/3", 0.6612], ["Cl", "6h", 0.4726, 0.0355, 0.25], ["Cl", "12i", 0.1266, 0.3555, 0.5912]]}}, "values": {"formation_energy_eV_per_atom": -1.809, "energy_above_hull_meV_per_atom": 0, "band_gap_eV": 2.78, "gap_is_direct": true, "least_direct_gap_eV": 2.78, "density_g_per_cm3": 2.59, "volume_Å3_per_atom": 24.73, "magnetic_order": "antiferromagnetic", "kind_of_order_is_decided_in_this_method": true, "net_moment_μB_per_formula_unit": 0.0, "dimensions_of_bonding": 3, "is_polar": false, "nearest_neighbours_Å": {"Cr–Cl": 2.28, "K–Cl": 3.29}, "neighbours": {"K1": "12 Cl (3 at 3.33, 6 at 3.44 and 3 at 3.47 Å) [KCl₁₂ anticuboctahedron]", "K2": "12 Cl at 3.29 to 3.79 Å [KCl₁₂ cuboctahedron]", "Cr": "6 Cl (3 at 2.28 and 3 at 2.43 Å) [CrCl₆ octahedron, angles 84 to 93°]", "Cl1": "2 Cr at 2.43 Å (79° apart) and 4 K (1 at 3.33, 1 at 3.47 and 2 at 3.79 Å)", "Cl2": "1 Cr at 2.28 Å and 4 K at 3.29 to 3.50 Å"}, "shortest_distances_of_other_pairs_Å": {"Cr–Cr": 3.1, "K–Cr": 3.91}, "lowest_mixture_of_other_formulas": [{"formula": "K3CrCl6", "space_group": "P2_1/c", "share_of_atoms": 0.714, "formation_energy_eV_per_atom": -1.957, "structure_is_by_analogy": true}, {"formula": "CrCl3", "space_group": "R-3", "share_of_atoms": 0.286, "formation_energy_eV_per_atom": -1.428, "structure_is_from": "the Materials Project"}], "energy_above_that_mixture_meV_per_atom": -3}, "measured": ["Measured on K3Cr2Cl9 (phase not stated): formation enthalpy -568 kcal/mol.", "Measured on K3Cr2Cl9 (phase not stated): formation enthalpy -568 kcal/mol, or -1.759 eV/atom."], "notes_on_the_results": {"notes": ["Through its 6 Cl, Cr shares a face with 1 Cr. That count leaves out K.", "Another structure of this formula, one built by analogy with a form of Cs₃Cr₂Cl₉, in space group P6_3/mmc, is level with the crystal, and has nearly the same volume.", "Occupations of the d shells' natural orbitals, out of 1 for each spin, with U = 1 eV on Cr: Cr, majority 0.99 × 3, 0.38, 0.37 and minority 0.26 × 2, 0.09 × 3."]}, "run_times": {"relaxation_and_ground_state": ["The learned potential PET-OMat, first guess at the structure, which DFT may not use (28 atoms): 9 s on 4 vCPUs (AMD EPYC).", "r²SCAN+U+rVV10 single point, 10 runs (spin-polarised): from 17 s (28 atoms, 32 k-points, light settings) to 72 s (56 atoms, 16 k-points, light settings) on 16 vCPUs (Intel Xeon), summing to 5.7 min.", "r²SCAN+U+rVV10 single point (28 atoms, 32 k-points, light settings): 27 s on 4 vCPUs (Intel Xeon).", "r²SCAN+U+rVV10 relaxation, 6 runs (spin-polarised): from 38 s (28 atoms, 108 k-points, 2 steps) to 1.8 min (28 atoms, 32 k-points, 7 steps) on 16 vCPUs (Intel Xeon), summing to 6.8 min.", "r²SCAN+U+rVV10 single point with band energies, 2 runs (56 atoms, 54 k-points, spin-polarised): 3.0 min (bands at 33 k-points) and 3.0 min (bands at 32 k-points) on 16 vCPUs (Intel Xeon).", "Together these used 5.0 vCPU-hours."]}}